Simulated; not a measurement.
{"series": "Wet etching by H₃PO₄, with 3 further water molecules: Si(OH)–NHSiH₃, with NHSiH₃ or OSiH₃ on the centre", "what_changes": "the number of OSiH₃ groups on the centre", "about": "These values are gathered from the members' own records, and the series may have further members that aren't given here. A pair of members is compared in the methods that have both. The methods disagree on it if two put it in opposite orders, each by more than any stated margin, and it's otherwise too close to tell if one is within that margin. Signs are counted likewise. A percentage is null where the mean size is within the margin. Agreement between methods doesn't show that they're right.", "quantities": [{"quantity": "the free-energy barrier at 25 °C, in kJ/mol, as the largest rise from the separate reactants, their complex or an intermediate", "methods_and_checks": ["Each cluster is a free molecule, whose name gives the bond that breaks after a dash, or as atoms 1 and 2 of its SMILES, and one step's rate isn't a film's etch rate. The functionals' values are def2-TZVPD single points by PySCF 2.15.1, in SMD water unless another continuum is named, on B3LYP-D4's structures, which a learned potential proposed, and with B3LYP-D4's vibrations. Any CCSD(T) is Psi4 1.11's DLPNO, with MP2's correction to the basis limit and ωB97M-V's solvation. The separate reactants are the cluster alone, and the etchant with its waters, each at 1 mol/L but for water, which is pure. Every method's barrier is along the path whose top is the lowest found by ωB97M-V, though it may start from a minimum beside that path, and every method's highest free energy is on that same path, which needn't be the lowest by the other methods. These calculations missed their check against measurements. ωB97M-V's barriers are 13 kJ/mol (17%) off on average for molecules in water, and order 49 of 53 clearly different pairs rightly, but its differences are about as far off as the measured ones are large. Against films' etch rates it's 27 kJ/mol (30%) off for Si, Ge and their compounds, and 44 (54%) too low for metals' oxides. It orders only 24 of 35 clear pairs of films rightly, and wrongly makes nitride faster than silica in dilute HF, and Ge slower than Si in H₂O₂."], "members": [{"member": "Si(NHSiH₃)₂(OH)–NHSiH₃", "note": "Associative. Its record lists a doubt.", "ωB97M-V": 43.0, "PBE0-D3(BJ)": 41.4, "r²SCAN-D4": 41.1, "LC-ωPBE-D3(BJ)": 42.0, "ωB97M-V in C-PCM": 47.1}, {"member": "Si(NHSiH₃)(OSiH₃)(OH)–NHSiH₃", "note": "Associative.", "ωB97M-V": 45.0, "PBE0-D3(BJ)": 44.9, "r²SCAN-D4": 43.6, "LC-ωPBE-D3(BJ)": 44.9, "ωB97M-V in C-PCM": 43.0}, {"member": "Si(OSiH₃)₂(OH)–NHSiH₃", "note": "Associative.", "ωB97M-V": 39.7, "PBE0-D3(BJ)": 40.8, "r²SCAN-D4": 38.4, "LC-ωPBE-D3(BJ)": 37.6, "ωB97M-V in C-PCM": 42.8}], "agreement": {"margin": 4.0, "all methods": {"on_each_member's_sign": {"agree": 3, "disagree": 0}, "on_each_pair's_order": {"agree": 0, "disagree": 0, "too_close_to_tell": 3}}, "PBE0-D3(BJ) against ωB97M-V": {"on_each_member's_sign": {"agree": 3, "disagree": 0}, "on_each_pair's_order": {"agree": 1, "disagree": 0, "too_close_to_tell": 2}, "mean_difference": -0.2, "mean_absolute_difference_as_percent_of_the_mean_size": 2.2, "mean_absolute_difference_in_changes_between_members_as_percent_of_their_mean_size": null}, "r²SCAN-D4 against ωB97M-V": {"on_each_member's_sign": {"agree": 3, "disagree": 0}, "on_each_pair's_order": {"agree": 1, "disagree": 0, "too_close_to_tell": 2}, "mean_difference": -1.53, "mean_absolute_difference_as_percent_of_the_mean_size": 3.6, "mean_absolute_difference_in_changes_between_members_as_percent_of_their_mean_size": null}, "LC-ωPBE-D3(BJ) against ωB97M-V": {"on_each_member's_sign": {"agree": 3, "disagree": 0}, "on_each_pair's_order": {"agree": 1, "disagree": 0, "too_close_to_tell": 2}, "mean_difference": -1.07, "mean_absolute_difference_as_percent_of_the_mean_size": 2.5, "mean_absolute_difference_in_changes_between_members_as_percent_of_their_mean_size": null}, "ωB97M-V in C-PCM against ωB97M-V": {"on_each_member's_sign": {"agree": 3, "disagree": 0}, "on_each_pair's_order": {"agree": 0, "disagree": 0, "too_close_to_tell": 3}, "mean_difference": 1.73, "mean_absolute_difference_as_percent_of_the_mean_size": 7.2, "mean_absolute_difference_in_changes_between_members_as_percent_of_their_mean_size": null}}}, {"quantity": "the path's highest free energy above the separate reactants at 25 °C, in kJ/mol", "methods_and_checks": ["Each cluster is a free molecule, whose name gives the bond that breaks after a dash, or as atoms 1 and 2 of its SMILES, and one step's rate isn't a film's etch rate. The functionals' values are def2-TZVPD single points by PySCF 2.15.1, in SMD water unless another continuum is named, on B3LYP-D4's structures, which a learned potential proposed, and with B3LYP-D4's vibrations. Any CCSD(T) is Psi4 1.11's DLPNO, with MP2's correction to the basis limit and ωB97M-V's solvation. The separate reactants are the cluster alone, and the etchant with its waters, each at 1 mol/L but for water, which is pure. Every method's barrier is along the path whose top is the lowest found by ωB97M-V, though it may start from a minimum beside that path, and every method's highest free energy is on that same path, which needn't be the lowest by the other methods. These calculations missed their check against measurements. ωB97M-V's barriers are 13 kJ/mol (17%) off on average for molecules in water, and order 49 of 53 clearly different pairs rightly, but its differences are about as far off as the measured ones are large. Against films' etch rates it's 27 kJ/mol (30%) off for Si, Ge and their compounds, and 44 (54%) too low for metals' oxides. It orders only 24 of 35 clear pairs of films rightly, and wrongly makes nitride faster than silica in dilute HF, and Ge slower than Si in H₂O₂."], "members": [{"member": "Si(NHSiH₃)₂(OH)–NHSiH₃", "ωB97M-V": 43.0, "PBE0-D3(BJ)": 41.4, "r²SCAN-D4": 41.1, "LC-ωPBE-D3(BJ)": 42.0, "ωB97M-V in C-PCM": 47.1}, {"member": "Si(NHSiH₃)(OSiH₃)(OH)–NHSiH₃", "ωB97M-V": 45.0, "PBE0-D3(BJ)": 44.9, "r²SCAN-D4": 43.6, "LC-ωPBE-D3(BJ)": 44.9, "ωB97M-V in C-PCM": 43.0}, {"member": "Si(OSiH₃)₂(OH)–NHSiH₃", "ωB97M-V": 39.7, "PBE0-D3(BJ)": 40.8, "r²SCAN-D4": 38.4, "LC-ωPBE-D3(BJ)": 37.6, "ωB97M-V in C-PCM": 42.8}], "agreement": {"margin": 4.0, "all methods": {"on_each_member's_sign": {"agree": 3, "disagree": 0}, "on_each_pair's_order": {"agree": 0, "disagree": 0, "too_close_to_tell": 3}}, "PBE0-D3(BJ) against ωB97M-V": {"on_each_member's_sign": {"agree": 3, "disagree": 0}, "on_each_pair's_order": {"agree": 1, "disagree": 0, "too_close_to_tell": 2}, "mean_difference": -0.2, "mean_absolute_difference_as_percent_of_the_mean_size": 2.2, "mean_absolute_difference_in_changes_between_members_as_percent_of_their_mean_size": null}, "r²SCAN-D4 against ωB97M-V": {"on_each_member's_sign": {"agree": 3, "disagree": 0}, "on_each_pair's_order": {"agree": 1, "disagree": 0, "too_close_to_tell": 2}, "mean_difference": -1.53, "mean_absolute_difference_as_percent_of_the_mean_size": 3.6, "mean_absolute_difference_in_changes_between_members_as_percent_of_their_mean_size": null}, "LC-ωPBE-D3(BJ) against ωB97M-V": {"on_each_member's_sign": {"agree": 3, "disagree": 0}, "on_each_pair's_order": {"agree": 1, "disagree": 0, "too_close_to_tell": 2}, "mean_difference": -1.07, "mean_absolute_difference_as_percent_of_the_mean_size": 2.5, "mean_absolute_difference_in_changes_between_members_as_percent_of_their_mean_size": null}, "ωB97M-V in C-PCM against ωB97M-V": {"on_each_member's_sign": {"agree": 3, "disagree": 0}, "on_each_pair's_order": {"agree": 0, "disagree": 0, "too_close_to_tell": 3}, "mean_difference": 1.73, "mean_absolute_difference_as_percent_of_the_mean_size": 7.2, "mean_absolute_difference_in_changes_between_members_as_percent_of_their_mean_size": null}}}, {"quantity": "the free energy of the whole reaction with the neutral reagent, between separate molecules with no explicit water at 25 °C, in kJ/mol", "methods_and_checks": ["Each cluster is a free molecule, whose name gives the bond that breaks after a dash, or as atoms 1 and 2 of its SMILES, and one step's rate isn't a film's etch rate. The functionals' values are def2-TZVPD single points by PySCF 2.15.1, in SMD water unless another continuum is named, on B3LYP-D4's structures, which a learned potential proposed, and with B3LYP-D4's vibrations. Any CCSD(T) is Psi4 1.11's DLPNO, with MP2's correction to the basis limit and ωB97M-V's solvation. The separate reactants are the cluster alone, and the etchant with its waters, each at 1 mol/L but for water, which is pure.", "Against eight measured equilibria, ωB97M-V's net reactions are 28 kJ/mol (109%) too favourable for the four in which HF replaces a borate's OH, and 6 (47%) off on average for the rest."], "members": [{"member": "Si(NHSiH₃)₂(OH)–NHSiH₃", "ωB97M-V": -39.9, "PBE0-D3(BJ)": -37.2, "r²SCAN-D4": -40.9, "LC-ωPBE-D3(BJ)": -38.7, "CCSD(T)": -39.6, "ωB97M-V in C-PCM": -39.7}, {"member": "Si(NHSiH₃)(OSiH₃)(OH)–NHSiH₃", "ωB97M-V": -32.7, "PBE0-D3(BJ)": -29.1, "r²SCAN-D4": -32.7, "LC-ωPBE-D3(BJ)": -31.1, "CCSD(T)": -32.0, "ωB97M-V in C-PCM": -32.4}, {"member": "Si(OSiH₃)₂(OH)–NHSiH₃", "ωB97M-V": -32.0, "PBE0-D3(BJ)": -29.2, "r²SCAN-D4": -32.3, "LC-ωPBE-D3(BJ)": -30.9, "CCSD(T)": -31.7, "ωB97M-V in C-PCM": -32.8}], "agreement": {"margin": 4.0, "all methods": {"on_each_member's_sign": {"agree": 3, "disagree": 0}, "on_each_pair's_order": {"agree": 2, "disagree": 0, "too_close_to_tell": 1}}, "PBE0-D3(BJ) against ωB97M-V": {"on_each_member's_sign": {"agree": 3, "disagree": 0}, "on_each_pair's_order": {"agree": 2, "disagree": 0, "too_close_to_tell": 1}, "mean_difference": 3.03, "mean_absolute_difference_as_percent_of_the_mean_size": 8.7, "mean_absolute_difference_in_changes_between_members_as_percent_of_their_mean_size": 11.4}, "r²SCAN-D4 against ωB97M-V": {"on_each_member's_sign": {"agree": 3, "disagree": 0}, "on_each_pair's_order": {"agree": 2, "disagree": 0, "too_close_to_tell": 1}, "mean_difference": -0.433, "mean_absolute_difference_as_percent_of_the_mean_size": 1.2, "mean_absolute_difference_in_changes_between_members_as_percent_of_their_mean_size": 12.7}, "LC-ωPBE-D3(BJ) against ωB97M-V": {"on_each_member's_sign": {"agree": 3, "disagree": 0}, "on_each_pair's_order": {"agree": 2, "disagree": 0, "too_close_to_tell": 1}, "mean_difference": 1.3, "mean_absolute_difference_as_percent_of_the_mean_size": 3.7, "mean_absolute_difference_in_changes_between_members_as_percent_of_their_mean_size": 6.3}, "CCSD(T) against ωB97M-V": {"on_each_member's_sign": {"agree": 3, "disagree": 0}, "on_each_pair's_order": {"agree": 2, "disagree": 0, "too_close_to_tell": 1}, "mean_difference": 0.433, "mean_absolute_difference_as_percent_of_the_mean_size": 1.2, "mean_absolute_difference_in_changes_between_members_as_percent_of_their_mean_size": 5.1}, "ωB97M-V in C-PCM against ωB97M-V": {"on_each_member's_sign": {"agree": 3, "disagree": 0}, "on_each_pair's_order": {"agree": 2, "disagree": 0, "too_close_to_tell": 1}, "mean_difference": -0.1, "mean_absolute_difference_as_percent_of_the_mean_size": 1.2, "mean_absolute_difference_in_changes_between_members_as_percent_of_their_mean_size": 13.9}}}]}